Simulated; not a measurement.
{"formula": "CaVO3", "space_group": "Pnma", "property": "relaxed structure and formation energy", "method": {"name": "r²SCAN+U (U = 1 eV on V)", "program": "dft", "known_error": "On oxides and halides with a U in our tests, it missed measured formation enthalpies by 0.03 eV per atom and volumes by 1% on average. Its competing phases and elements may have used one too. Put on one zero, their energies agreed within 0.13 meV per atom in nine of ten, but about one magnetic run in fifty ended in another state."}, "notes": ["A learned potential took the relaxation's first steps, and DFT finished it. No distortion of lower symmetry was looked for, except any that an order of spins or orbitals brings, so the crystal may be unstable against one.", "The hull is built from a list of measured and predicted phases of these elements, in the same method. Most of those were relaxed by a learned potential and then loosely by DFT, which in a few left the potential's cell as it was.", "The energies of the metals with a U, and of O₂, F₂ and Cl₂, each have a shift that is fitted to measured formation enthalpies.", "A label such as O1 counts that element's sites, in the structure's order.", "The formation energy is relative to fcc Ca, V's fitted energy and O₂'s fitted energy.", "In our tests on six oxides and oxyhalides of Ti or V with one d electron, the gap in r²SCAN with a U was 0.1 to 0.7 eV too narrow in three, but about 0.8 too wide in the three whose measured gaps are only 0.1 to 0.2 eV.", "r²SCAN+U can choose the wrong magnetic order, or give one to a crystal that really has none.", "A U can give moments to a compound with one d electron that really has none, as it does the metal SrVO₃, and VO₂, whose ions really pair."], "caution": "Some of these results are doubtful; see the notes after them.", "structure": {"cell": {"a": 5.302, "b": 7.669, "c": 5.296}, "sites": [["Ca", "4c", 0.036, 0.25, 0.4961], ["V", "4a", 0, 0, 0], ["O", "4c", 0.4851, 0.25, 0.5677], ["O", "8d", 0.2183, 0.5343, 0.7011]], "relaxed_in": "r²SCAN+U (U = 1 eV on V)", "before_relaxation": {"source": "a calculated one from the Materials Project", "space_group": "Pnma", "cell": {"a": 5.354, "b": 7.552, "c": 5.311}, "sites": [["Ca", "4c", 0.0346, 0.25, 0.4945], ["V", "4a", 0, 0, 0], ["O", "4c", 0.4883, 0.25, 0.5632], ["O", "8d", 0.2138, 0.5327, 0.7133]]}}, "values": {"formation_energy_eV_per_atom": -2.943, "energy_above_hull_meV_per_atom": 0, "band_gap_eV": 0.34, "gap_is_direct": false, "least_direct_gap_eV": 0.48, "density_g_per_cm3": 4.29, "volume_Å3_per_atom": 10.77, "magnetic_order": "antiferromagnetic", "kind_of_order_is_decided_in_this_method": true, "net_moment_μB_per_formula_unit": 0.0, "dimensions_of_bonding": 3, "is_polar": false, "nearest_neighbours_Å": {"V–O": 1.85, "Ca–O": 2.33}, "neighbours": {"Ca": "10 O (8 at 2.33 to 2.62 and 2 at 2.95 to 3.00 Å) [2 more O at 3.19 Å]", "V": "6 O (2 at 1.85, 2 at 1.95 and 2 at 1.98 Å) [VO₆ octahedron]", "O1": "2 V at 1.95 Å (158° apart) and 4 Ca (2 at 2.33 to 2.41 and 2 at 2.95 to 3.00 Å)", "O2": "2 V at 1.85 and 1.98 Å (156° apart) and 3 Ca (1 at 2.38 and 2 at 2.62 Å)"}, "shortest_distances_of_other_pairs_Å": {"Ca–V": 3.12, "Ca–Ca": 3.72, "V–V": 3.75}, "lowest_mixture_of_other_formulas": [{"formula": "Ca10V6O25", "space_group": "P-6", "share_of_atoms": 0.586, "formation_energy_eV_per_atom": -3.032, "structure_is_from": "the Materials Project"}, {"formula": "CaV2O4", "space_group": "P2_1/c", "share_of_atoms": 0.3, "formation_energy_eV_per_atom": -2.81, "structure_is_from": "the Materials Project"}, {"formula": "CaV2O5", "space_group": "Pmmn", "share_of_atoms": 0.114, "formation_energy_eV_per_atom": -2.814, "structure_is_from": "the Materials Project"}], "energy_above_that_mixture_meV_per_atom": -3}, "measured": ["Measurements find no magnetic order (quoted by Varignon et al., Nature Communications, 2019).", "The measured Sommerfeld coefficient is 9.25 mJ/K² per mole of formula units, below 20 K, by heat-pulse calorimetry, on a polycrystal (Inoue et al., arXiv:cond-mat/9801073, 1998).", "Measured: density 4.291 g/cm³ (perovskite type, X-ray cell volume)."], "notes_on_the_results": {"notes": ["Through its 10 O, Ca shares faces with 2 Ca and 4 V, edges with 4 Ca and 4 V, and corners with 8 Ca. Through its 6 O, V shares faces with 4 Ca, edges with 4 Ca, and corners with 6 V (V–O–V 156 to 158°).", "Another structure of this formula, one from the Materials Project in space group P2_1/c, lies 3 meV per atom above the crystal, which counts as a tie, and has nearly the same volume.", "The relaxed crystal is itself among the listed phases, one from the Materials Project, and the Materials Project or the COD lists a sample in its space group.", "Occupations of the d shells' natural orbitals, out of 1 for each spin, with U = 1 eV on V: V, majority 0.94, 0.35, 0.30, 0.28, 0.23 and minority 0.31, 0.28, 0.20, 0.18, 0.15.", "The electrons with a U may settle in several states, and this is the lowest that a search found in this cell.", "The band gap is indirect, from a point near k = (0.33, 0.47, 0.24) to Γ. The least direct gap lies at the zone-boundary point k = (0, 0.5, 0). Here k is in the reciprocal axes of the conventional cell."]}, "run_times": {"relaxation_and_ground_state": ["r²SCAN+U single point, 5 runs (20 atoms): from 13 s (150 k-points, light settings) to 21 s (36 k-points, spin-polarised) on 4 vCPUs (AMD EPYC), summing to 77 s.", "r²SCAN+U single point, 22 runs (spin-polarised): from 10 s (20 atoms, 192 k-points, light settings) to 60 s (40 atoms, 96 k-points, light settings) on 16 vCPUs, summing to 9.4 min.", "r²SCAN+U search for the lowest filling of the orbitals, 2 runs (20 atoms, 18 k-points, spin-polarised, light settings): 15 s to 5.1 min each on 4 vCPUs (AMD EPYC).", "r²SCAN+U relaxation, 2 runs (20 atoms, spin-polarised): 18 s (96 k-points, 10 steps) and 42 s (200 k-points, 8 steps) on 16 vCPUs (AMD EPYC).", "r²SCAN+U single point with band energies, 3 runs (20 atoms, 200 k-points, spin-polarised): from 16 s (bands at 10 k-points) to 32 s (bands at 181 k-points) on 16 vCPUs (AMD EPYC), summing to 73 s.", "Together these used 3.5 vCPU-hours."]}}